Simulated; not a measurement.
{"formula": "LaMn2Ir3", "space_group": "P6/mmm", "property": "magnetic ground state among collinear orders", "method": {"name": "r²SCAN", "program": "dft", "known_error": "On metals of V to Ni other than oxides and halides in our tests, it told rightly whether a magnet has a net moment or is an antiferromagnet in 82 of 96, made strong magnets' net moments 14% too large on average, and gave moments to 13 of 22 that have no magnetic order. Its competing phases and elements may have used any of our builds. Put on one zero, their energies agreed within 0.13 meV per atom in nine of ten, but about one magnetic run in fifty ended in another state."}, "notes": ["The moments are spins alone, and a site's is that within a sphere whose radius is about 0.4 of its atom's shortest bond.", "The values with spin–orbit coupling rest on a further run, with no atom moved and the spins started along c. All the others leave it out.", "The polarisation is averaged over about 0.1 eV.", "Moments that are too large can reverse the polarisation's sign, as they do in iron.", "In our tests r²SCAN made most magnetic metals' net moments too large, a few by over half. A weak moment can be several times too large, and even a large one may not be real.", "r²SCAN's large moments on Mn made several metals' volumes over 5% too large in our tests."], "caution": "Some of these results are doubtful; see the notes after them.", "structure": {"cell": {"a": 5.478, "c": 4.036}, "sites": [["La", "1a", 0, 0, 0], ["Mn", "2c", "1/3", "2/3", 0], ["Ir", "3g", 0.5, 0, 0.5]], "relaxed_in": "r²SCAN", "starting_structure": "a calculated one from the Alexandria database"}, "values": {"magnetic_order": "ferromagnetic", "kind_of_order_is_decided_in_this_method": true, "net_moment_μB_per_formula_unit": 6.96, "magnetisation_T": 0.77, "site_moments_μB": {"La": -0.06, "Mn": 3.49}, "spin_polarisation_at_fermi_level_percent": 15, "with_spin_orbit": {"sizes_of_spin_moments_μB": {"Mn": 3.47}, "net_spin_moment_μB_per_formula_unit": 6.92}, "without_it_on_the_same_k_points": {"sizes_of_spin_moments_μB": {"Mn": 3.48}, "net_spin_moment_μB_per_formula_unit": 6.95}, "list_of_orders": [{"order": "parallel spins", "energy_meV_per_magnetic_atom": 0}, {"order": "spins opposed in 1/3 of the Mn–Mn pairs at 3.17 Å and all at 4.03 Å", "energy_meV_per_magnetic_atom": 28}, {"order": "spins opposed in none of the Mn–Mn pairs at 3.17 Å and half at 4.03 Å", "energy_meV_per_magnetic_atom": 53}, {"order": "spins opposed in 1/3 of the Mn–Mn pairs at 3.17 Å and none at 4.03 Å", "energy_meV_per_magnetic_atom": 54}, {"order": "spins opposed in all of the Mn–Mn pairs at 3.17 Å and all at 4.03 Å", "energy_meV_per_magnetic_atom": 103}]}, "ground_state": {"method": "r²SCAN", "program": "dft", "energy_above_hull_meV_per_atom": 55}, "notes_on_the_results": {"notes": ["By their coarse meshes of k-points, the list's energies can be several meV off.", "This is the lowest state found from nine collinear starts. The list's distances and energies, per Mn, are from rougher runs with fewer k-points, on the structure relaxed from parallel spins. With the two compared states relaxed and with the full k-points, the best other state lies 24 meV per Mn higher. The list leaves out further states, from +58 up."]}}